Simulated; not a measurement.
{"formula": "Na4Be(NH2)6", "space_group": "Fdd2", "property": "Bader charges", "method": {"name": "r²SCAN, with Bader's analysis of the density", "program": "our DFT code", "known_error": "In our tests on over 100 crystals, our DFT code's and VASP's mean charges of an element differed by 0.01 e in the median, and by about 0.3 e at most, in perchlorates, where our DFT code's match a calculation with all the electrons."}, "notes": ["Sites are numbered by element in the order of the structure's list, and are given only where an element's atoms differ by 0.05 e or more.", "A Bader charge is not an oxidation state: in a salt it's usually smaller, and in an alloy it also counts how the atoms share the space.", "Our own script averages the atoms' charges, and gives any maximum of the density on a bond between two like atoms of a non-metal or metalloid to those atoms.", "The remaining notes are on the crystal's structure and ground state.", "The gap in r²SCAN is typically 20 to 30% too narrow, by our tests."], "structure": {"cell": {"a": 7.762, "b": 21.484, "c": 10.081}, "sites": [["Na", "16b", 0.0175, 0.1008, 0], ["Na", "16b", 0.0515, 0.2536, 0.4276], ["Be", "8a", 0, 0, 0.8224], ["N", "16b", -0.0016, 0.4149, 0.7333], ["N", "16b", 0.0074, 0.434, 0.2228], ["N", "16b", 0.0693, 0.2572, 0.1779], ["H", "16b", 0.0087, 0.2154, 0.1901], ["H", "16b", 0.0121, 0.4419, 0.1231], ["H", "16b", 0.0214, 0.0739, 0.3307], ["H", "16b", 0.0271, 0.2144, 0.6454], ["H", "16b", 0.0909, 0.0971, 0.7317], ["H", "16b", 0.0955, 0.383, 0.7405]], "relaxed_in": "r²SCAN", "starting_structure": "a calculated one from the Open Quantum Materials Database"}, "values": {"mean_charges_e": {"Na": 0.86, "Be": 1.72, "N": -1.46, "H": 0.3}, "charges_of_unlike_sites_e": {"N1": -1.4, "N2": -1.49, "N3": -1.49}, "mean_basin_volumes_Å3": {"Na": 8.8, "Be": 1.5, "N": 18.8, "H": 5.0}}, "ground_state": {"method": "r²SCAN", "program": "our DFT code", "energy_above_hull_meV_per_atom": 0, "magnetic_order": "none"}, "run_times": {"this_property": ["Our DFT code, r²SCAN single point with Bader charges (46 atoms, 96 k-points): 14 s on 16 vCPUs (AMD EPYC)."]}}